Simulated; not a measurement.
{"formula": "AcHS", "space_group": "P6_3/mmc", "property": "effective masses", "method": {"name": "r²SCAN without spin–orbit coupling or phonons, as the bare bands' conductivity masses, averaged over each edge's carriers at 300 K", "program": "The DFT code and BoltzTraP2 26.3.1", "known_error": "In our tests against HSE06 with spin–orbit coupling, r²SCAN's mean masses were 8% off for the electrons of 12 semiconductors and 13% off for the holes of nine, which were mostly too light."}, "notes": ["A carrier's mass is the harmonic mean over directions.", "The distance to the next band is the least at one k-point, among the states within 0.1 eV of the edge.", "Spin–orbit coupling on its heavy atoms can change the masses markedly.", "The remaining notes are on the crystal's structure and ground state.", "The gap in r²SCAN is typically 20 to 30% too narrow, by our tests."], "structure": {"cell": {"a": 4.233, "c": 7.865}, "sites": [["Ac", "2c", "1/3", "2/3", 0.25], ["H", "2d", "1/3", "2/3", 0.75], ["S", "2a", 0, 0, 0]], "relaxed_in": "r²SCAN", "starting_structure": "a calculated one from the Alexandria database"}, "values": {"electron_mass_mₑ": 0.42, "electron_masses_by_direction_mₑ": {"in the ab plane": 0.43, "along c": 0.42}, "electron_density_of_states_mass_mₑ": 0.42, "effective_density_of_conduction_states_at_300_K_per_cm3": 6.8e+18, "conduction_bottom_at": "Γ", "distance_to_the_next_conduction_band_eV": 0.79, "hole_mass_mₑ": 1.6, "hole_masses_by_direction_mₑ": {"in the ab plane": 2.2, "along c": 1.1}, "hole_density_of_states_mass_mₑ": 4.1, "effective_density_of_valence_states_at_300_K_per_cm3": 2.1e+20, "valence_top_at": "M", "distance_to_the_next_valence_band_eV": 0.48}, "ground_state": {"method": "r²SCAN", "program": "dft", "energy_above_hull_meV_per_atom": 0, "magnetic_order": "none"}, "run_times": {"this_property": ["r²SCAN single point with band energies, 5 runs (6 atoms, 108 k-points): from 4 s (bands at 23 k-points) to 18 s (bands at 320 k-points) on 4 vCPUs (AMD EPYC), summing to 54 s.", "BoltzTraP2, band interpolation and Boltzmann transport (6 atoms, 3 bands, 304 irreducible k-points): 5 s on 4 vCPUs (AMD EPYC).", "Together these used 3.9 vCPU-minutes."]}}